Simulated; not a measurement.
{"formula": "RbLi2P", "space_group": "Pmmn", "property": "orbital make-up of the electronic states", "method": {"name": "r²SCAN, with Löwdin's projections of the states", "program": "our DFT code", "known_error": "In our tests on 61 crystals, our DFT code and VASP agreed within 0.05 eV on a centre and 1 point on a share nine times in ten, but another choice of orbitals often changes a share by 10 to 60% of itself, and typically moves a centre by 0.1 eV, or by 0.3 for an early metal's d and 0.7 for a metal's p."}, "notes": ["Our DFT code projects the states on free atoms' orbitals, made orthogonal by Löwdin's method, and our own script averages over energy, so counts and shares are approximate.", "A shell's centre is the mean energy of the middle 80% of its filled states, over all its element's atoms, and its marks are the means around their 10% and 90% points. Its count includes its share of the bonds, so a formally empty shell has one too.", "Energies are from the valence-band top, and states are counted down to −17 eV. A shell may have gaps between its marks, so its centre is a mean and needn't be a level. Weight in a distant band can pull a mark far out, and the centre too.", "The shares of the highest filled and the lowest empty state are means over any states that are degenerate with them. Those within 0.3 eV can differ, since a flatter band nearby can outweigh that state.", "These states are calculated without spin–orbit coupling, which would split Rb 4p.", "The remaining notes are on the crystal's structure and ground state.", "The gap in r²SCAN is typically 20 to 30% too narrow, by our tests."], "caution": "Some of these results are doubtful; see the notes after them.", "structure": {"origin_choice": 2, "cell": {"a": 4.341, "b": 6.784, "c": 6.348}, "sites": [["Rb", "2a", 0.25, 0.25, 0.0949], ["Li", "4e", 0.25, 0.0624, 0.5836], ["P", "2b", 0.25, 0.75, 0.3665]], "relaxed_in": "r²SCAN", "starting_structure": "a calculated one, made by putting other elements into a structure from the Materials Project or the Crystallography Open Database and relaxing it with the learned potential PET-OMat"}, "values": {"filled_shells": {"Rb 4p": {"electrons_per_atom": 6.0, "centre_eV": -12.2, "lower_mark_eV": -12.4, "upper_mark_eV": -12.1}, "P 3p": {"electrons_per_atom": 4.9, "centre_eV": -1.14, "lower_mark_eV": -2.0, "upper_mark_eV": -0.5}}, "shares_within_0.3_eV_of_the_valence_band_top_percent": {"P 3p": 95, "the rest": 5}, "shares_within_0.3_eV_of_the_conduction_band_bottom_percent": {"P 3p": 9, "the rest": 91}, "shares_of_the_highest_filled_state_percent": {"P 3p": 97, "the rest": 3}, "shares_of_the_lowest_empty_state_percent": {"P 3p": 5, "the rest": 95}}, "ground_state": {"method": "r²SCAN", "program": "our DFT code", "energy_above_hull_meV_per_atom": 0, "magnetic_order": "none"}, "notes_on_the_results": {"notes": ["The highest energy at which Rb 4p holds most of the states is −12.05 eV, and the next band begins 3.10 eV above that.", "The rest of the states lies in shells that aren't named, such as most elements' outer s, or in no orbital, as between the atoms. At the conduction-band bottom it is so large that the named shells are a poor description. Most metals' empty p shells aren't projected on, so their neighbours' counts and shares take in part of that weight."]}, "run_times": {"this_property": ["Our DFT code, r²SCAN single point with density of states (8 atoms, 96 k-points, 936-point k-mesh for the density of states): 6 s on 16 vCPUs (AMD EPYC)."]}}